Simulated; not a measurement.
{"formula": "Mg2Ni3Ge", "space_group": "R-3m", "property": "band gap", "method": {"name": "HSE06, without phonons or spin–orbit coupling", "program": "dft", "known_error": "In our tests HSE06 closed several narrow gaps, of up to 0.3 eV, and an optical one of 0.75 eV. A zero can also be false where the real crystal has a lower symmetry."}, "values": {"band_gap_eV": 0.0}, "structure": {"cell": {"a": 4.985, "c": 11.24}, "sites": [["Mg", "6c", 0, 0, 0.3754], ["Ni", "9d", 0.5, 0, 0.5], ["Ge", "3a", 0, 0, 0]], "relaxed_in": "r²SCAN", "starting_structure": "a calculated one, made by putting other elements into a structure from the Materials Project or the Crystallography Open Database and relaxing it with the learned potential PET-OMat"}, "ground_state": {"method": "r²SCAN", "program": "dft", "energy_above_hull_meV_per_atom": 0, "band_gap_eV": 0.0, "magnetic_order": "none"}, "run_times": {"this_property": ["HSE06 single point with band energies (6 atoms, 6×6×6 k-mesh, bands at 9 k-points): 22 s on 16 vCPUs (AMD EPYC)."]}}